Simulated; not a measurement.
{"formula": "BaAuIn5", "space_group": "P4/mmm", "property": "orbital make-up of the electronic states", "method": {"name": "r²SCAN, with Löwdin's projections of the states", "program": "our DFT code", "known_error": "In our tests on 61 crystals, our DFT code and VASP agreed within 0.05 eV on a centre and 1 point on a share nine times in ten, but another choice of orbitals often changes a share by 10 to 60% of itself, and typically moves a centre by 0.1 eV, or by 0.3 for an early metal's d and 0.7 for a metal's p."}, "notes": ["Our DFT code projects the states on free atoms' orbitals, made orthogonal by Löwdin's method, and our own script averages over energy, so counts and shares are approximate.", "A shell's centre is the mean energy of the middle 80% of its filled states, over all its element's atoms, and its marks are the means around their 10% and 90% points. Its count includes its share of the bonds, so a formally empty shell has one too.", "Energies are from the Fermi level, and states are counted down to −12 eV, or −17 for Ba 5p, In 5s and In 5p. A shell may have gaps between its marks, so its centre is a mean and needn't be a level. Weight in a distant band can pull a mark far out, and the centre too.", "Densities of states are of both spins, and are converged to about 5%, except beside narrow peaks and in dips. Those at the Fermi level are averaged over about 0.1 eV, so beside a steep edge they take in its tail.", "The rest of the states lies in shells that aren't named, such as most elements' outer s, or in no orbital, as between the atoms. Most metals' empty p shells aren't projected on, so their neighbours' counts and shares take in part of that weight.", "The empty d shell of Ba is projected on for the shares, and not for the counts.", "The d shell of Ba is wide enough to take in part of the neighbours' states, so its weight at the Fermi level can be too high.", "These states are calculated without spin–orbit coupling, which would split Au 5d, Ba 5p and In 5p."], "structure": {"cell": {"a": 4.94, "c": 7.887}, "sites": [["Ba", "1a", 0, 0, 0], ["Au", "1b", 0, 0, 0.5], ["In", "1c", 0.5, 0.5, 0], ["In", "4i", 0, 0.5, 0.3045]], "relaxed_in": "r²SCAN", "starting_structure": "a calculated one from the Alexandria database"}, "values": {"filled_shells": {"Ba 5p": {"electrons_per_atom": 5.9, "centre_eV": -13.56, "lower_mark_eV": -13.8, "upper_mark_eV": -12.1}, "Au 5d": {"electrons_per_atom": 9.5, "centre_eV": -5.25, "lower_mark_eV": -6.2, "upper_mark_eV": -4.1}, "In 5s": {"electrons_per_atom": 1.4, "centre_eV": -5.07, "lower_mark_eV": -7.9, "upper_mark_eV": -1.8}, "In 5p": {"electrons_per_atom": 2.0, "centre_eV": -2.87, "lower_mark_eV": -7.7, "upper_mark_eV": -0.5}}, "states_at_the_fermi_level_per_eV_per_atom": 0.42, "mean_states_per_eV_per_atom_in_ranges_from_the_fermi_level": {"−1.5 to 0 eV": 0.46, "−0.3 to 0 eV": 0.37, "0 to 0.3 eV": 0.45, "0 to 1.5 eV": 0.42}, "shares_at_the_fermi_level_percent": {"In 5p": 64, "In 5s": 14, "Ba 5d": 14, "Au 5d": 3, "the rest": 5}, "states_at_the_fermi_level_per_eV_per_atom_of_its_element": {"Ba 5d": 0.41, "Au 5d": 0.091, "In 5s": 0.085, "In 5p": 0.38}}, "ground_state": {"method": "r²SCAN", "program": "our DFT code", "energy_above_hull_meV_per_atom": 138, "magnetic_order": "none"}, "notes_on_the_results": {"notes": ["Within 1.5 eV of the Fermi level the density of states, per eV and atom and averaged over about 0.1 eV, is highest (0.62) at −1.25 eV. Within 1.5 eV of the Fermi level it is lowest (0.35) at −0.20 eV."]}, "run_times": {"this_property": ["Our DFT code, r²SCAN single point with density of states, 2 runs (7 atoms, 245 k-points, 1,521-point k-mesh for the density of states): 56 to 73 s each on 4 vCPUs (Intel Xeon).", "Of these, the runs added for the analysis of the shells (methods run: r²SCAN) used 3.7 vCPU-minutes.", "Of these, the runs added for the analysis of the Fermi level (methods run: r²SCAN) used 4.9 vCPU-minutes.", "A calculation may also rest on runs that weren't added for it."]}}